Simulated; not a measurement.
{"formula": "Co3Pd", "space_group": "P6_3/mmc", "property": "plasma frequency and Fermi velocity", "method": {"name": "r²SCAN", "program": "The DFT code and BoltzTraP2 26.3.1", "known_error": "In our tests on 28 metals, its plasma frequencies missed the measured ones by 13% in the median and were mostly too high, most of all in the magnets Fe and FeSn, at 1.7 and 2.6 times the measured."}, "notes": ["BoltzTraP2 interpolated the bands from 444 irreducible k-points. The sums over the Fermi surface are at 300 K, without spin–orbit coupling. The plasma frequency is Drude's, unscreened. All electrons are taken to have one mean free path λ, which isn't calculated. Correlations that make electrons heavier are left out.", "These are the figures of the magnetic order that is given, and can change much with that order.", "The remaining notes are on the crystal's structure and ground state.", "r²SCAN puts the magnetic metals Cr, Fe and Co too low in energy beside many of their compounds, so one that has been made can seem unstable, most of all where that element is among its competing phases.", "r²SCAN can give a metal moments that are too large, or that the real one lacks, and can choose the wrong order."], "caution": "The crystal's structure or ground state is in some doubt; see the notes after the results.", "values": {"plasma_frequency_eV": 5.88, "rms_fermi_velocity_1e5_m_per_s": 6.29, "resistivity_times_mean_free_path_1e-16_ohm_m2": 11.7, "lowest_plasma_frequency_eV": 5.74, "highest_plasma_frequency_eV": 6.15, "resistivity_times_mean_free_path_along_best_axis_1e-16_ohm_m2": 9.89, "resistivity_times_mean_free_path_along_worst_axis_1e-16_ohm_m2": 12.8, "spin_polarisation_of_current_percent": 78}, "structure": {"cell": {"a": 5.172, "c": 4.106}, "sites": [["Co", "6h", 0.8434, 0.6868, 0.25], ["Pd", "2c", "1/3", "2/3", 0.25]], "relaxed_in": "r²SCAN", "starting_structure": "a calculated one from the Open Quantum Materials Database"}, "ground_state": {"method": "r²SCAN", "program": "dft", "energy_above_hull_meV_per_atom": 24, "magnetic_order": "ferromagnetic"}, "notes_on_the_results": {"notes": ["The plasma frequency is 5.74 eV in the ab plane and 6.15 along c, with a root mean square of 5.88.", "The resistivity times λ is 12.8 × 10⁻¹⁶ Ω m² in the ab plane and 9.89 along c, with a harmonic mean of 11.7.", "The mean plasma frequency is 5.54 eV for the majority spin and 1.95 eV for the minority spin, which add in squares. In these sums the two spins have 0.13 and 0.27 states per eV and atom, with root-mean-square velocities of 10.6 and 2.53 × 10⁵ m/s. With one relaxation time, the current's spin polarisation is 78%, in favour of the majority spin.", "The remaining notes are on the crystal's structure and ground state.", "Learned potentials relaxed some other structures of this formula and put them higher, and DFT didn't calculate them, so one may still be lower."]}, "run_times": {"this_property": ["r²SCAN single point with band energies, 5 runs (8 atoms, 1,200 k-points, spin-polarised): from 13 s (bands at 72 k-points) to 22 s (bands at 320 k-points) on 16 vCPUs (AMD EPYC), summing to 87 s.", "BoltzTraP2, band interpolation and Boltzmann transport, 3 runs (8 atoms): from 28 s (14 bands, 72 irreducible k-points) to 39 s (16 bands, 444 irreducible k-points) on 4 vCPUs (Intel Xeon), summing to 99 s.", "Together these used 30 vCPU-minutes."]}}